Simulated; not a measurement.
{"formula": "FePd2Ag", "space_group": "R3m", "property": "relaxed structure and formation energy", "method": {"name": "r²SCAN", "program": "dft", "known_error": "On magnetic metals in our tests, it missed measured formation enthalpies by 0.08 eV per atom and volumes by 2% on average. Its competing phases and elements may have used any of our builds. Put on one zero, their energies agreed within 0.13 meV per atom in nine of ten, but about one magnetic run in fifty ended in another state."}, "notes": ["A learned potential took the relaxation's first steps, and DFT finished it. No distortion of lower symmetry was looked for, except any that an order of spins or orbitals brings, so the crystal may be unstable against one.", "The hull is built from a list of measured and predicted phases of these elements, in the same method. Most of those were relaxed by a learned potential and then loosely by DFT, which in a few left the potential's cell as it was.", "In our tests the cohesive energies of 22 transition metals missed by 0.4 eV per atom on average, and a compound carries its elements' errors in proportion.", "The states at the Fermi level are averaged over about 0.1 eV.", "A label such as Pd1 counts that element's sites, in the structure's order.", "The formation energy is relative to ferromagnetic bcc Fe, fcc Pd (ferromagnetic in r²SCAN, unlike the real metal; the moments lower that metal by about 10 meV per Pd atom) and fcc Ag.", "Our list of phases has no other structure of this formula, so none was compared.", "r²SCAN puts the magnetic metals Cr, Fe and Co too low in energy beside many of their compounds, so one that has been made can seem unstable, most of all where that element is among its competing phases. In our tests, the formation energies of CoSb, Co₂P, Zr₂Co, HfCo₂, FeGe, FeSi and Cr₃Si lay about 0.1 to 0.2 eV per atom above measured ones, but those of Pt's alloys with Cr or Fe (CrPt₃, FePt, FePt₃ and Fe₃Pt) lay about as far below.", "r²SCAN can give a metal moments that are too large, or that the real one lacks, and can choose the wrong order."], "caution": "Some of these results are doubtful; see the notes after them.", "structure": {"cell": {"a": 2.785, "c": 26.705}, "sites": [["Fe", "3a", 0, 0, 0], ["Pd", "3a", 0, 0, 0.4103], ["Pd", "3a", 0, 0, 0.5896], ["Ag", "3a", 0, 0, 0.1668]], "relaxed_in": "r²SCAN", "before_relaxation": {"source": "a calculated one from the Alexandria database", "space_group": "R3m", "cell": {"a": 2.814, "c": 26.831}, "sites": [["Fe", "3a", 0, 0, 0], ["Pd", "3a", 0, 0, 0.4101], ["Pd", "3a", 0, 0, 0.5899], ["Ag", "3a", 0, 0, 0.1668]]}}, "values": {"formation_energy_eV_per_atom": -0.07, "energy_above_hull_meV_per_atom": 56, "cohesive_energy_eV_per_atom": 4.0, "band_gap_eV": 0.0, "states_at_fermi_level_per_eV_per_atom": 0.55, "unenhanced_sommerfeld_coefficient_mJ_per_K2_per_mol_of_atoms": 1.3, "density_g_per_cm3": 10.46, "volume_Å3_per_atom": 14.95, "magnetic_order": "ferromagnetic", "kind_of_order_is_decided_in_this_method": false, "net_moment_μB_per_formula_unit": 3.72, "dimensions_of_bonding": 3, "is_polar": true, "nearest_neighbours_Å": {"Fe–Pd": 2.61, "Ag–Ag": 2.79}, "neighbours": {"Fe": "6 Pd at 2.61 Å and 6 Fe at 2.79 Å [cuboctahedron]", "Pd1": "3 Fe at 2.61 Å, 6 Pd at 2.79 Å and 3 Ag at 2.89 Å [anticuboctahedron]", "Pd2": "3 Fe at 2.61 Å, 6 Pd at 2.79 Å and 3 Ag at 2.88 Å [cuboctahedron]", "Ag": "6 Ag at 2.79 Å and 6 Pd (3 at 2.88 and 3 at 2.89 Å) [anticuboctahedron]"}, "lowest_mixture_of_other_formulas": [{"formula": "FePd2", "space_group": "I4/mmm", "share_of_atoms": 0.6, "formation_energy_eV_per_atom": -0.161, "structure_is_from": "Alexandria"}, {"formula": "PdAg3", "space_group": "P4/mmm", "share_of_atoms": 0.333, "formation_energy_eV_per_atom": -0.075, "structure_is_by_analogy": true}, {"formula": "Fe3Pd", "space_group": "P4/nmm", "share_of_atoms": 0.067, "formation_energy_eV_per_atom": -0.07, "structure_is_from": "our own calculations"}], "energy_above_that_mixture_meV_per_atom": 56}, "notes_on_the_results": {"notes": ["The magnetic order is undecided, since the lowest states are too close to rank with confidence."]}, "run_times": {"relaxation_and_ground_state": ["The learned potential PET-OMat, first guess at the structure, which DFT may not use (4 atoms): 8 s on 4 vCPUs (AMD EPYC).", "r²SCAN single point, 6 runs: from 11 s (4 atoms, 169 k-points, spin-polarised) to 34 s (4 atoms, 1,024 k-points, spin-polarised, light settings) on 4 vCPUs (Intel Xeon), summing to 2.1 min.", "r²SCAN single point, 6 runs (spin-polarised): from 14 s (16 atoms, 196 k-points, light settings) to 2.7 min (16 atoms, 256 k-points, light settings) on 16 vCPUs (Intel Xeon), summing to 7.6 min.", "r²SCAN relaxation (4 atoms, 675 k-points, spin-polarised, 6 steps): 30 s on 4 vCPUs (Intel Xeon).", "r²SCAN relaxation, 2 runs (4 atoms, spin-polarised): 42 s (4,624 k-points, 4 steps) and 47 s (3,456 k-points, 6 steps) on 16 vCPUs (Intel Xeon).", "r²SCAN single point, 3 runs (8 atoms, spin-polarised): from 27 s (392 k-points, light settings) to 76 s (720 k-points) on 16 vCPUs (Intel Xeon), summing to 2.3 min.", "r²SCAN relaxation (8 atoms, 320 k-points, spin-polarised, 9 steps): 5.0 min on 16 vCPUs (Intel Xeon).", "r²SCAN single point with band energies (4 atoms, 4,624 k-points, bands at 338 k-points, spin-polarised): 35 s on 16 vCPUs (Intel Xeon).", "Together these used 4.7 vCPU-hours."]}}